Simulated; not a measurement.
{"property": "migration barrier, by several methods", "host": "ZnSe", "host_structure": "zinc-blende", "defect": "interstitial Al", "charge": 1, "unpaired_electrons": 0, "definition": "The highest point of the lowest path that was found on which the guest can travel without end in at least one direction, counted from the defect's lowest form (a form is a relaxed local minimum), at a fixed charge and spin. As for diffusion in equilibrium, the path needn't pass through that form, though a guest that starts there has to get out of it first. The guest may take a host atom's site while that atom stays beside it (within 3.3 Å for the lowest form, unless the path has a lower one, and about 4.7 Å on the way, or 0.3 Å more in the larger cell). It leaves out the energy to form the defect, and any trapping at others. That path is r²SCAN's, for travel in all three dimensions. A rough first look in r²SCAN tried the charges +3 and +1. This one was taken as the lowest of those over part of the gap. It needn't be the stable one at a given Fermi level.", "in_every_method": "The structures are r²SCAN's, in fixed supercells on the host's r²SCAN lattice, and the other methods' values are at those. A method shares the doubts of those that it builds on. There is no zero-point, thermal or spin–orbit term, and the two functionals have no added dispersion term. The values are for supercells with no spin polarisation, and a state with opposite moments on two parts of the defect can be lower. A charged cell has a uniform background, and no correction, which would nearly cancel in a barrier.", "check_against_measurements": "Only the two functionals were set against measurements of anything like this defect. The search can miss a lower form or path, which no later method would mend, and a measured barrier can include trapping or be along a harder direction.", "methods": [{"method": "r²SCAN", "program": "dft", "how": "Plane-wave PAW DFT, on the host's r²SCAN lattice, with the supercell fixed and all atoms free. Forms were relaxed from many starts and joined by climbing-image elastic bands, in r²SCAN at 420 eV, in 64 sites with 2×2×2 k-points. The search then went on from its low forms and hops in 128 sites with one mean-value k-point. In all it took 100 relaxations and 97 bands in r²SCAN. r²SCAN's barrier is from single points on the deciding structures, at 520 eV with 2×2×2 k-points. Those runs were made earlier, and aren't among the times below.", "known_error": "It missed 10 loosely measured barriers of interstitials, most in nitrides, by 0.43 eV on average (at worst 1.15 too low).", "barrier_eV": 1.01}, {"method": "HSE06", "program": "dft", "how": "r²SCAN's value, plus the change from r²SCAN to HSE06 in self-consistent single points, in 64 sites at 520 eV with 2×2×2 k-points.", "known_error": "With its own structures it did about as well as r²SCAN on those.", "barrier_eV": 0.85}, {"method": "RPA+ on r²SCAN's orbitals", "program": "dft", "how": "r²SCAN's value, plus the change from r²SCAN to exact exchange with random-phase correlation and a local short-range correction, evaluated once on r²SCAN's orbitals. That is for the whole cell of 64 sites at 500 eV, without the cores' correlation, at the one k-point (½, ½, 0).", "known_error": "It wasn't checked on this sort of defect, and was no nearer than r²SCAN to other guests' measured barriers. Another k-point moved its change by up to 0.24 eV in a test with a small gap, and by 0.03 or less in four others.", "barrier_eV": 0.82, "each_run_with_its_scf": ["31.9 minutes on 32 vCPUs, with 25 GiB", "33.8 minutes on 32 vCPUs, with 25 GiB"]}, {"method": "RPA+ on HSE06's orbitals", "program": "dft", "how": "HSE06's value, plus the change from HSE06 to exact exchange with random-phase correlation and a local short-range correction, evaluated once on HSE06's orbitals. That is for the whole cell of 64 sites at 500 eV, without the cores' correlation, at the one k-point (½, ½, 0).", "known_error": "It wasn't checked on this sort of defect, and was no nearer than r²SCAN to other guests' measured barriers. Other k-points moved its change by up to 0.05 eV in five hops in Si and Ge.", "barrier_eV": 0.81, "each_run_with_its_scf": ["39.3 minutes on 32 vCPUs, with 33 GiB", "45.8 minutes on 32 vCPUs, with 33 GiB"]}, {"method": "CCSD(T) embedded in RPA+", "program": "dft", "how": "The value in RPA+ on HSE06's orbitals, plus the change when coupled cluster with singles, doubles and perturbative triples replaces it for a region around the defect, in the same cell and at the same k-point. It keeps about 8 to 11 virtual natural orbitals for each occupied one, with an MP2 correction for more. The rest of the crystal stays in RPA+.", "known_error": "It wasn't checked on this sort of defect, and was no nearer than r²SCAN to other guests' measured barriers. A larger region or more virtual orbitals moved it by up to 0.03 eV in five simple closed-shell hops.", "why_null": "It wasn't run, since a region of whole shells, with all the nearest neighbours of the atoms that change, would have over about 48 occupied orbitals, the limit that was set for these machines' memory.", "barrier_eV": null}], "structures": {"about": "r²SCAN's places in the smaller cell, in Å, of the atoms near the change, at the minimum and then at the saddle, where like atoms are paired by nearness. The saddle needn't lie beside the minimum, so the arrows needn't show a single hop, and an atom's periodic image may be nearer to the guest than the place that is shown.", "unit_cell_ang": [[5.666, 0.0, 0.0], [0.0, 5.666, 0.0], [0.0, 0.0, 5.666]], "supercell_ang": [[0.0, -11.332, 0.0], [-11.332, 0.0, 0.0], [0.0, 0.0, -11.332]], "atoms": ["Al 0.00 0.00 0.00 → 1.64 0.22 0.70", "Zn 1.40 -1.41 1.38 → -0.36 -0.12 -0.48", "Se 1.18 1.86 1.17 → 1.79 2.26 1.81", "Se -1.51 1.50 -1.52 → -1.60 1.61 -1.63", "Se -1.86 -1.18 1.17 → -1.78 -1.25 1.14", "Zn 2.61 3.19 -0.32 → 2.74 3.26 -0.27", "Zn -0.31 3.19 2.60 → -0.32 3.18 2.69", "Zn 2.63 0.46 2.62 → 2.86 0.31 3.12", "Se 1.18 -1.18 -1.87 → 1.14 -1.41 -2.00", "Zn 2.64 -2.65 -0.48 → 2.50 -2.68 -0.41", "Zn -0.46 -2.63 2.63 → -0.27 -2.59 2.52", "Se 4.03 -1.16 1.15 → 3.84 -1.08 1.13", "Se 1.16 -4.03 1.14 → 1.16 -4.00 1.14", "Se 1.15 -1.16 4.02 → 1.16 -1.16 4.00", "Se 1.17 4.52 4.00 → 1.17 4.58 4.06"]}, "run_times": ["r²SCAN single point, in the DFT code, 2 runs (65 atoms): 30 to 39 s each on 16 vCPUs (AMD EPYC).", "HSE06 single point, in the DFT code, 2 runs (65 atoms): 162 to 203 s each on 16 vCPUs (AMD EPYC).", "RPA+ single point on r²SCAN's orbitals, in the DFT code, 2 runs (65 atoms): 1,916 to 2,031 s each on 32 vCPUs (AMD EPYC).", "RPA+ single point on HSE06's orbitals, in the DFT code, 2 runs (65 atoms): 2,360 to 2,750 s each on 32 vCPUs (AMD EPYC)."]}